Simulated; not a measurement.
{"formula": "CoV3Sb2(PO4)6", "space_group": "P1", "property": "effective masses", "method": {"name": "r²SCAN+U without spin–orbit coupling or phonons, as the bare bands' conductivity masses, averaged over each edge's carriers at 300 K", "program": "The DFT code and BoltzTraP2 26.3.1"}, "notes": ["A carrier's mass is the harmonic mean over directions.", "The distance to the next band is the least at one k-point, among the states within 0.1 eV of the edge.", "A density-of-states mass is that of one band with both spins which would hold as many carriers.", "The moments are held in their order, which a real crystal may have lost at 300 K. Another order, even of nearly the same energy, can halve or double a heavy mass.", "Values are capped at 50 mₑ. A heavier mass is only rough, and the interpolation's noise can make it far too light.", "These masses can depend strongly on the U, and with the same U two codes differed by a quarter in one of our tests. Real carriers in such a crystal may hop as small polarons, which are left out.", "Coordinates of k are in the reciprocal axes of the conventional cell.", "The remaining notes are on the crystal's structure and ground state.", "In our tests on oxides, the gap in r²SCAN with a U missed measured ones by 0.5 eV on average, and was about as often too wide as too narrow.", "r²SCAN+U can choose the wrong magnetic order, or give one to a crystal that really has none.", "With a U, an order of the d orbitals can distort a crystal far more than it really does."], "caution": "Some of these results are doubtful; see the notes after them.", "values": {"electron_mass_mₑ": "over 50", "electron_masses_by_direction_mₑ": {"at 20° from the normal to the bc plane": "over 50", "at 13° from [01−1]": "over 50", "at 7° from [111]": "over 50"}, "electron_density_of_states_mass_mₑ": 14, "effective_density_of_conduction_states_at_300_K_per_cm3": 1.3e+21, "conduction_bottom_at": "zone-boundary point k = (0, 0.5, 0)", "distance_to_the_next_conduction_band_of_its_spin_eV": 0.04, "distance_to_the_conduction_bottom_of_the_other_spin_eV": 1.02, "hole_mass_mₑ": 7.4, "hole_masses_by_direction_mₑ": {"at 7° from [1−11]": 5.1, "at 5° from [11−1]": 7.0, "at 5° from [1−1−1]": 14}, "hole_density_of_states_mass_mₑ": 3.4, "effective_density_of_valence_states_at_300_K_per_cm3": 1.6e+20, "valence_top_at": "zone-boundary point k = (0, 0.5, 0.5)", "distance_to_the_next_valence_band_of_its_spin_eV": 0.04, "distance_to_the_valence_top_of_the_other_spin_eV": 1.01}, "structure": {"cell": {"a": 8.49, "b": 8.493, "c": 8.953, "alpha": 61.99, "beta": 61.84, "gamma": 60.06}, "sites": [["Co", "1a", 0, 0, 0], ["V", "1a", 0.3096, 0.3046, 0.0791], ["V", "1a", 0.5055, 0.5046, 0.4824], ["V", "1a", 0.8127, 0.8044, 0.5734], ["Sb", "1a", 0.1371, 0.1369, 0.5861], ["Sb", "1a", 0.637, 0.6358, 0.0852], ["P", "1a", 0.1223, 0.409, 0.7665], ["P", "1a", 0.2047, 0.9075, 0.2637], ["P", "1a", 0.4155, 0.7017, 0.7622], ["P", "1a", 0.6266, 0.2044, 0.2575], ["P", "1a", 0.7017, 0.1178, 0.7648], ["P", "1a", 0.9102, 0.622, 0.2609], ["O", "1a", 0.0581, 0.842, 0.4349], ["O", "1a", 0.0974, 0.4548, 0.2369], ["O", "1a", 0.1389, 0.2138, 0.7689], ["O", "1a", 0.1549, 0.3767, 0.9313], ["O", "1a", 0.2021, 0.0919, 0.2525], ["O", "1a", 0.2079, 0.8989, 0.0971], ["O", "1a", 0.2187, 0.8755, 0.7654], ["O", "1a", 0.2836, 0.4592, 0.5928], ["O", "1a", 0.3919, 0.5364, 0.9261], ["O", "1a", 0.4115, 0.7478, 0.2831], ["O", "1a", 0.4557, 0.2042, 0.2417], ["O", "1a", 0.4645, 0.6604, 0.5893], ["O", "1a", 0.5378, 0.142, 0.9322], ["O", "1a", 0.5549, 0.4099, 0.2825], ["O", "1a", 0.565, 0.7656, 0.7379], ["O", "1a", 0.6599, 0.2814, 0.5941], ["O", "1a", 0.6697, 0.053, 0.4241], ["O", "1a", 0.752, 0.5531, 0.2812], ["O", "1a", 0.7636, 0.9282, 0.7423], ["O", "1a", 0.7949, 0.2141, 0.089], ["O", "1a", 0.856, 0.6509, 0.4357], ["O", "1a", 0.8775, 0.1344, 0.768], ["O", "1a", 0.8954, 0.7982, 0.1002], ["O", "1a", 0.9312, 0.559, 0.7503]], "relaxed_in": "r²SCAN+U (U = 2.3 eV on Co and 1 eV on V)", "starting_structure": "a calculated one from the Materials Project"}, "ground_state": {"method": "r²SCAN+U", "program": "dft", "energy_above_hull_meV_per_atom": 62, "magnetic_order": "ferromagnetic", "kind_of_order_is_decided_in_this_method": false}, "notes_on_the_results": {"notes": ["Electrons, whose edge lies at the zone-boundary point k = (0, 0.5, 0): 110 mₑ at 20° from the normal to the bc plane, 180 at 13° from [01−1] and 370 at 7° from [111], with a harmonic mean of 170. Their density-of-states mass, that of one band with both spins which would hold as many carriers as all their valleys do, is 14.0 mₑ. At the edge's own wavevector, the next band of its spin lies 0.07 eV higher. Among the states within 0.1 eV of the edge, that vertical distance falls to about 0.04 eV. The other spin's edge lies about 1.02 eV higher.", "HSE06 puts the conduction bottom at zone-boundary point k = (0.5, 0, 0), so the electrons' masses may differ from these.", "The gap of these bands, 0.30 eV, is well under HSE06's, 1.49, but HSE06 can overstate the gaps of such compounds, so either may be the nearer.", "The real crystal may be a metal, without these band edges.", "The remaining notes are on the crystal's structure and ground state.", "The crystal's relaxation began in space group R3 with 36 atoms in the primitive cell, and didn't keep that symmetry.", "The magnetic order is undecided, since the lowest states are too close to rank with confidence."], "on_the_method": {"known_error": "We have no test on magnets or on bands as narrow as its electrons' and holes', whose masses depend strongly on the functional and the U, and whose real carriers often hop as small polarons."}}, "run_times": {"this_property": ["r²SCAN+U single point with band energies, 4 runs (36 atoms, 144 k-points, spin-polarised): from 5.4 min (bands at 63 k-points) to 14 min (bands at 320 k-points) on 16 vCPUs (Intel Xeon), summing to 41 min.", "BoltzTraP2, band interpolation and Boltzmann transport (36 atoms, 6 bands, 327 irreducible k-points): 3 s on 4 vCPUs (AMD EPYC).", "Together these used 11 vCPU-hours."]}}